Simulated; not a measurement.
{"reaction": "RhCl(CO)2 + NH3 → Rh(NH2)(CO)2 + HCl", "what": "Exchange of Cl in dicarbonylchlororhodium with NH3, in the gas", "ligands": {"CO": "carbonyl", "NH2": "amido"}, "about": "Each species is calculated as one uncharged molecule in vacuum, in its lowest form found, whatever its form in a real solid, liquid or vapour. Molecules are chosen to fill series, and some have never been made.", "series": ["Exchange of X in Rh(CO)2X with NH3, in the gas", "Exchange of Cl in RhCl(CO)2 with a co-reactant, in the gas"], "method": {"program": "The DFT code, in Gaussian basis sets, with all electrons and scalar relativity (X2C).", "structures": "Shapes, conformers and spins were searched with the learned potential OrbMol-v2. The lowest few of each spin were then relaxed in PBE0-D3(BJ), which also gave the harmonic vibrations. That used x2c-TZVPPall on C and H, and the energies' basis on other atoms.", "energies": "Single points on those structures, each with a search for lower electronic states, in x2c-TZVPPall (quadruple zeta from K on) with added diffuse functions, and with no counterpoise correction. Open shells are unrestricted, and so is a singlet where that lowers it. Each species has the spin that is lowest in ωB97M-V, which is the main method. ωB97M(2) is a double hybrid. Its second-order term can fail badly for a partly filled d shell, above all in the first row.", "CCSD(T)": "On restricted Hartree–Fock orbitals, in x2c-TZVPPall, plus MP2's change on going to x2c-QZVPPall with added diffuse functions. Hf to Hg instead have cc-pwCVTZ-PP and cc-pwCVQZ-PP, with core potentials. The valence is correlated, with any shells just under it, and the rest is frozen. It isn't extrapolated to a complete basis.", "thermal_terms": "An ideal gas at 1 bar, of rigid rotors with PBE0-D3(BJ)'s unscaled harmonic vibrations. The entropy of modes under about 100 cm⁻¹ is damped by Grimme's formula. Only one conformer counts, so entropies and free energies of floppy molecules are rough. All the methods share these terms, and the spin–orbit shift.", "charges_and_bond_orders": "Intrinsic charges and spin populations come from the DFT code's own form of intrinsic atomic orbitals, and bond orders are Wiberg–Mayer indices in similar orbitals.", "spin_orbit_coupling": "Its shift is that of self-consistent two-component PBE0, in a triple-zeta basis with spin–orbit core potentials on heavy atoms. A light degenerate radical has its first-order lowering instead, and a free F, Cl or Br atom has its hydride's shift plus that lowering (an atom's from the DFT code's built-in PBE atom)."}, "check_against_measurements": "This reaction counts as unchecked, as the check had too few cases like it. On 30 measured exchange enthalpies (nearly all the mean, per ligand, of replacing all of a centre's halides, methyls or hydrides with HF or water), ωB97M-V is off by a mean of 5 kJ/mol (11%), and passes the marks that were set beforehand.", "check_of_the_search": "Of 139 random reactions that were searched again, with 2.5 times the effort and other random starts, 0 of 263 species and 2 of 32 saddles came out over 4 kJ/mol lower. The largest fall in a barrier was 41 kJ/mol (13%). The reaction enthalpies moved by a mean of 0.1 kJ/mol (0.04%). That leaves out 1 whose repeat hadn't ended.", "products_less_reactants": {"enthalpy_at_298_K_kJ_per_mol": {"ωB97M-V": 89.6, "PBE0-D3(BJ)": 84.7, "r²SCAN-D4": 79.0, "ωB97M(2)": 80.3, "CCSD(T)": 76.4}, "agreement": "The 5 values agree on its sign. They span 13 kJ/mol, or 15% of ωB97M-V's.", "its_parts_kJ_per_mol": {"ωB97M-V electronic energy": 98.6, "spin–orbit shift": 0.1, "PBE0-D3(BJ) zero-point energy": -8.6, "heating to 298 K": -0.4}, "PBE0-D3(BJ)_entropy_at_298_K_J_per_mol_K": -6, "ωB97M-V_Gibbs_energy_at_1_bar_kJ_per_mol": {"298 K": 91, "500 K": 92, "700 K": 92}, "D3(BJ)_dispersion's_part_of_PBE0's_value_kJ_per_mol": 0.3}, "barrier": {"path": "One step, in the reactant's spin, in which one molecule of the co-reactant binds to the centre, and passes a hydrogen to the leaving ligand's donor atom. No other mechanism was searched, and one may be faster. Any complex of the two reactants isn't calculated here. Where a Lewis acid meets a base such as NH3 or H2O, the barrier from their complex can be higher by 100 kJ/mol or more.", "no_result": "In 48 tries the learned potential OrbMol-v2 found no saddle point that joins these reactants and products. That doesn't show that there is none."}, "species": [{"species": "RhCl(CO)2", "name": "dicarbonylchlororhodium", "formula": "C2ClO2Rh", "spin": "singlet", "spins_tried": ["singlet", "triplet"], "starts_relaxed": {"by the learned potential": 22, "by DFT, until clearly higher": 11}, "in_PBE0-D3(BJ)": {"bonds_to_the_centre": [{"ligand": "Cl", "count": 1, "distances_Å": {"Rh–Cl": 2.231}, "bond_order": 0.55, "relaxed_force_constant_N_per_m": 233, "ligand's_intrinsic_charge_e": -0.52}, {"ligand": "CO", "count": 1, "distances_Å": {"Rh–C": 1.854}, "bond_order": 0.97, "relaxed_force_constant_N_per_m": 308, "ligand's_intrinsic_charge_e": -0.02}, {"ligand": "CO", "count": 1, "distances_Å": {"Rh–C": 1.792}, "bond_order": 1.2, "relaxed_force_constant_N_per_m": 396, "ligand's_intrinsic_charge_e": 0.09}], "angles_degrees": {"C–Rh–C": [87], "C–Rh–Cl": [104, 168]}, "centre's_charge_e": {"intrinsic": 0.44, "Bader": 0.59}, "dipole_moment_D": 2.63, "highest_filled_level_eV": -7.83, "orbital_gap_eV": 4.46, "zero_point_energy_kJ_per_mol": 47.6, "entropy_at_298_K_J_per_mol_K": 357, "strongest_harmonic_infrared_bands_[cm⁻¹,km/mol]": [[378, 49], [495, 18], [645, 21], [2124, 883], [2191, 540]], "atoms_Å": "Rh 0.000 0.000 0.000; Cl 0.558 -1.917 -0.994; C -0.297 1.754 0.522; O -0.474 2.832 0.833; C -0.834 -0.502 1.504; O -1.361 -0.835 2.454"}}, {"species": "NH3", "name": "ammonia", "formula": "H3N", "smiles": "N", "spin": "singlet"}, {"species": "Rh(NH2)(CO)2", "name": "amidodicarbonylrhodium", "formula": "C2H2NO2Rh", "spin": "singlet", "spins_tried": ["singlet", "triplet"], "starts_relaxed": {"by the learned potential": 30, "by DFT, until clearly higher": 10}, "in_PBE0-D3(BJ)": {"bonds_to_the_centre": [{"ligand": "NH2", "count": 1, "distances_Å": {"Rh–N": 1.913}, "bond_order": 0.77, "relaxed_force_constant_N_per_m": 336, "ligand's_intrinsic_charge_e": -0.37}, {"ligand": "CO", "count": 1, "distances_Å": {"Rh–C": 1.864}, "bond_order": 0.95, "relaxed_force_constant_N_per_m": 261, "ligand's_intrinsic_charge_e": -0.06}, {"ligand": "CO", "count": 1, "distances_Å": {"Rh–C": 1.802}, "bond_order": 1.15, "relaxed_force_constant_N_per_m": 377, "ligand's_intrinsic_charge_e": 0.0}], "angles_degrees": {"C–Rh–C": [87], "C–Rh–N": [117, 156]}, "centre's_charge_e": {"intrinsic": 0.44, "Bader": 0.58}, "dipole_moment_D": 1.39, "highest_filled_level_eV": -6.97, "orbital_gap_eV": 4.74, "zero_point_energy_kJ_per_mol": 111.6, "entropy_at_298_K_J_per_mol_K": 357, "strongest_harmonic_infrared_bands_[cm⁻¹,km/mol]": [[539, 30], [637, 65], [693, 53], [2097, 1029], [2166, 556]], "atoms_Å": "Rh 0.000 0.000 0.000; N 0.375 -0.938 -1.624; H 0.555 -1.933 -1.669; H 0.795 -0.507 -2.438; C -1.063 0.860 1.266; O -1.723 1.383 2.032; C 1.394 0.352 1.086; O 2.290 0.566 1.759"}}, {"species": "HCl", "name": "hydrogen chloride", "formula": "HCl", "smiles": "Cl", "spin": "singlet"}], "run_times": ["search over shapes, conformers and spins, with the learned potential OrbMol-v2, 4 runs (2 to 8 atoms): 9 to 56 s each on 4 vCPUs (AMD EPYC).", "PBE0-D3(BJ) relaxations and vibrations, in the DFT code, 4 runs (2 to 8 atoms): 4 to 1,640 s each on 4 vCPUs (AMD EPYC).", "single points in four functionals, with PBE0's charges and bond orders, in the DFT code, 4 runs (2 to 8 atoms): 8 to 116 s each on 4 vCPUs (AMD EPYC).", "PBE0 single points without and with spin–orbit coupling, in the DFT code, 4 runs (2 to 8 atoms): 3 to 12 s each on 4 vCPUs (AMD EPYC).", "CCSD(T) in a triple-zeta basis, and MP2 in a quadruple-zeta one, in the DFT code (6 atoms): 55 s on 8 vCPUs (AMD EPYC).", "CCSD(T) in a triple-zeta basis, and MP2 in a quadruple-zeta one, in the DFT code, 2 runs (2 to 4 atoms): 3 s each on 4 vCPUs (AMD EPYC).", "CCSD(T) in a triple-zeta basis, and MP2 in a quadruple-zeta one, in the DFT code (8 atoms): 34 s on 16 vCPUs (AMD EPYC).", "search for the saddle point, with the learned potential OrbMol-v2 (10 atoms): 285 s on 4 vCPUs (AMD EPYC)."]}